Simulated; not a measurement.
{"formula": "HfZr3O8", "space_group": "I-42m", "property": "Seebeck coefficient against doping and temperature", "of": {"carriers": "electrons"}, "method": {"name": "Boltzmann equation at a constant relaxation time, on r²SCAN's bands with spin–orbit coupling", "program": "The DFT code and BoltzTraP2 26.3.1"}, "notes": ["BoltzTraP2 interpolated the bands from 208 k-points that symmetry leaves distinct, and misses further points near the edges by about 2 meV.", "Each mass is that of one parabolic band with as many electrons and the same conductivity or Seebeck coefficient.", "The values without an axis are for grains of all orientations side by side.", "While one sign of carrier conducts, the coefficient depends on how the relaxation time changes with energy, and not on its length. The second set of values has scattering in proportion to the density of states, which in doped crystals missed measurements by more, nearly always falling short, and sometimes had the wrong sign.", "Doping only moves the Fermi level in the static crystal's bands, which is crude at 10²¹ per cm³. Phonon drag and polarons are left out, and whether the crystal can be so doped or so heated isn't calculated.", "The remaining notes are on the crystal's structure and ground state.", "The gap in r²SCAN is typically 20 to 30% too narrow, by our tests."], "caution": "Some of these results are doubtful; see the notes after them.", "values": {"net_doping_per_cm3": [1e+18, 1e+19, 1e+20, 1e+21], "seebeck_coefficient_microvolt_per_K": {"300 K": [-496, -300, -126, -60], "600 K": [-602, -405, -221, -120], "900 K": [-698, -501, -311, -170]}, "seebeck_coefficient_with_scattering_by_density_of_states_microvolt_per_K": {"300 K": [-442, -248, -85, 36], "600 K": [-532, -335, -148, 3], "900 K": [-597, -399, -206, -38]}, "seebeck_coefficient_by_axis_microvolt_per_K": {"a": {"300 K": [-496, -300, -126, -62], "600 K": [-603, -406, -222, -124], "900 K": [-701, -504, -314, -174]}, "c": {"300 K": [-497, -301, -127, -40], "600 K": [-596, -398, -211, -86], "900 K": [-676, -478, -287, -139]}}, "conductivity_over_relaxation_time_1e18_per_ohm_m_s": {"300 K": [0.03, 0.3, 2.9, 20], "600 K": [0.026, 0.26, 2.5, 18], "900 K": [0.02, 0.2, 1.9, 15]}, "conductivity_over_relaxation_time_by_axis_1e18_per_ohm_m_s": {"a": {"300 K": [0.039, 0.39, 3.7, 27], "600 K": [0.035, 0.35, 3.3, 24], "900 K": [0.027, 0.27, 2.6, 20]}, "c": {"300 K": [0.012, 0.11, 1.1, 7.4], "600 K": [0.01, 0.1, 0.95, 6.0], "900 K": [0.0072, 0.071, 0.68, 4.6]}}, "fermi_level_above_the_conduction_band_bottom_eV": {"300 K": [-0.08, -0.02, 0.06, 0.27], "600 K": [-0.23, -0.11, 0.03, 0.22], "900 K": [-0.42, -0.24, -0.05, 0.17]}, "conductivity_mass_in_electron_masses": {"300 K": [0.94, 0.94, 0.99, 1.4], "600 K": [1.1, 1.1, 1.1, 1.6], "900 K": [1.4, 1.4, 1.4, 1.9]}, "seebeck_mass_in_electron_masses": {"300 K": [1.0, 1.0, 1.0, 2.0], "600 K": [1.2, 1.2, 1.2, 2.3], "900 K": [1.6, 1.6, 1.7, 2.5]}, "highest_power_factor_over_relaxation_time_1e10_W_per_m_K2_s": {"300 K": 7.2, "600 K": 26, "900 K": 43}, "doping_at_that_power_factor_per_cm3": {"300 K": 1e+21, "600 K": 1e+21, "900 K": 1e+21}, "seebeck_coefficient_at_that_power_factor_microvolt_per_K": {"300 K": -60, "600 K": -120, "900 K": -170}, "with_a_coefficient_of_at_least_100_microvolt_per_K": {"highest_power_factor_over_relaxation_time_1e10_W_per_m_K2_s": {"300 K": 4.6}, "doping_at_that_power_factor_per_cm3": {"300 K": 9e+19}, "seebeck_coefficient_at_that_power_factor_microvolt_per_K": {"300 K": -136}}, "gap_of_these_bands_eV": 4.72}, "structure": {"cell": {"a": 5.084, "c": 10.444}, "sites": [["Hf", "2a", 0, 0, 0], ["Zr", "2b", 0, 0, 0.5], ["Zr", "4d", 0, 0.5, 0.25], ["O", "8i", 0.2487, 0.2487, 0.098], ["O", "8i", 0.2501, 0.2501, 0.8487]], "relaxed_in": "r²SCAN", "starting_structure": "an ordered model of a disordered alloy, made by putting other elements into a structure from the Materials Project or the Crystallography Open Database and relaxing it with the learned potential PET-OMat"}, "ground_state": {"method": "r²SCAN", "program": "dft", "energy_above_hull_meV_per_atom": 32, "magnetic_order": "none"}, "notes_on_the_results": {"notes": ["The bands have a gap of 4.72 eV, against a gap of 4.72 eV without spin–orbit coupling.", "Within 0.3 eV of their bottom, the conduction bands have minima at Γ (one valley) and at the zone-boundary point k = (0.5, 0.5, 0) (2 valleys, 0.28 eV higher). Here k is in the reciprocal axes of the conventional cell. Valleys with a barrier of under 15 meV between them count as one.", "The highest power factor is sought among the dopings of 10¹⁷ to 10²¹ per cm³ that give the coefficient the carriers' own sign, and leave the Fermi level within 0.5 eV of the gap. At 300, 600 and 900 K it is still rising at one of those limits. At 300 K its coefficient is under 100 μV/K in size, so the carriers' own conduction of heat would leave a poor thermoelectric."], "on_the_method": {"known_error": "In our only tests with gaps over 1 eV in r²SCAN, on three oxides and TiCoSb, whose gaps reach 2.2 eV, it fell short of all 14 measured coefficients, typically by a third."}}, "run_times": {"this_property": ["r²SCAN+SOC single point with band energies, 3 runs (12 atoms, 75 k-points): from 9 s (bands at 38 k-points) to 36 s (bands at 173 k-points) on 16 vCPUs (AMD EPYC), summing to 57 s.", "BoltzTraP2, band interpolation and Boltzmann transport (12 atoms, 34 bands, 208 irreducible k-points): 13 s on 4 vCPUs (AMD EPYC).", "BoltzTraP2, band interpolation and search for valleys (12 atoms, 34 bands, 208 irreducible k-points): 4 s on 4 vCPUs (AMD EPYC).", "Together these used 16 vCPU-minutes."]}}